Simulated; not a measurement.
{"step": "Ni(CO)* → Ni* + CO*", "covered_by": "Ni*, 18 in the cell, or 15.6 a nm²", "face": "NiSi₂(111)", "about": "Part of a network of reactions for the thermal atomic layer deposition of NiSi2 on itself. The slab was cut from the crystal at rev-vdW-DF2's lattice (a = 5.437 Å), and is 10.9 Å thick, with its lowest 50% of atoms held and Si outermost. In rev-vdW-DF2 it had the lowest surface energy of 18 endings of 9 low-index faces that aren't polar, each in its smallest cell, at chemical potentials midway between those of the film's equilibria with its two neighbouring solids. In rev-vdW-DF2's tests of this slab with Cl, CO and an adatom, a finer k-mesh than the energies' moved an energy of adsorption by up to 0.02 eV (2.5%), a wider cell (where the site was the same) by 0.009 eV (1.1%), and more held layers by 0.01 eV (1.2%), where the percentages are of those energies' mean size.", "method": "Plane-wave PAW DFT in our DFT code. rev-vdW-DF2 made the structures and vibrations, from starts that learned potentials proposed, and r²SCAN+rVV10, optB88-vdW and RPBE are single points on those structures. optB88-vdW is close kin to rev-vdW-DF2, so their agreement shows little. RPBE has no dispersion, so it binds large fragments too weakly, to the slab and to each other. A star marks what is adsorbed. Energies are electronic, with no zero-point energy unless they say so. PET-MAD ran with D3 dispersion. The slab is Ni36Si72, with its lowest 54 atoms held, in a cell of 1.15 nm² by 30 Å, with a dipole correction. Its k-mesh is 2×2 shifted for structures and 3×3 shifted for energies, which are extrapolated from a Gaussian smearing of 0.2 eV. Each energy had a search for lower electronic states. rev-vdW-DF2's also tested for a magnet, and the other methods have spin only where it found one. But r²SCAN+rVV10, which favours magnets, was tried with spin on this layer in any case. In a bond or a structure the slab's atoms are marked (s) and the layer's (l), and z is from the slab's highest atom under the layer alone. Atoms count as bonded within 1.22 times the sum of their covalent radii plus 0.1 Å, and hollows of different stacking aren't told apart. Wavenumbers are with the slab held still, so by the reduced mass the stretch of a bond to one of its atoms is too low, by up to about half where that atom is much the lighter. The layer is held still too, so the stretch of a heavy atom's bond to one of its light atoms can be several times too low. The layer serves as the surface. Its atoms stay near their places in the lowest arrangement found in which all touch the slab, and none of the slab's moves by over about 1.8 Å. Each energy is taken against that layer alone. Whatever the equation names is added to the whole layer. Whether such a layer would form, or last at a process's temperature, isn't tested here. Each reactant and product is at its lowest found, in a cell of its own with the whole layer.", "the_layer_alone_in_rev-vdW-DF2": {"copies_by_their_bonds": {"Ni to 3 Ni and 4 Si": 9, "Ni to 1 Ni and 3 Si": 9}, "contacts_of_bonding_length_between_copies": {"Ni–Ni": 27}, "it_rebuilds_the_face": "It moves atoms of the slab by up to about 1.4 Å."}, "search": "The learned potential PET-MAD began 18 scans and 40 guesses with the bonds half made, and refined the lowest. DFT tried 1 of its lowest paths, and a lower one may exist. Moves between sites are taken to be faster than the step.", "known_errors": ["Against 15 barriers of small molecules on Ru, Rh, Ir and NiAl, derived from measurements (three are those of functionals that match molecular beams, one of them RPBE), the mean absolute error was 0.41 eV (46% of the mean size) in rev-vdW-DF2, 0.50 (55%) in r²SCAN+rVV10, 0.35 (39%) in optB88-vdW and 0.16 (18%) in RPBE. On average rev-vdW-DF2 put the 7 from the gas 0.56 eV (77%) too low, the 5 splittings on the surface 0.29 eV (31%) too low and the 3 recombinations 0.28 eV (22%) too high. In rev-vdW-DF2, 29 differences between them of over 0.2 eV (0.87 on average) were 58% off, and 86% had the right sign. So rev-vdW-DF2 missed our pass mark (0.2 eV and 25%, with differences under 50% off and 85% right in sign). RPBE met it. Trends between faces are barely tested. No measured case had a halogen, a precursor or a large ligand, or was on Mo or a silicide.", "In all 26 whole reactions that were checked against tabulated enthalpies (of metal halides, carbonyls and RuO₄), all four methods put the way from the gaseous precursor to the film too far uphill, by a mean 1.6 to 1.9 eV a molecule (47% to 57% of the mean size). Their spread doesn't show this error, and how it's shared among the steps is unknown.", "That check is of clean faces. Among spectators only two values were checked, water's binding among O on Ru and CO's barrier to burning among O on Rh (with 0.44 of a layer, against the measured 0.5), and the mean absolute error was 0.18 eV (20% of the mean size) in rev-vdW-DF2, 0.33 (37%) in r²SCAN+rVV10, 0.18 (21%) in optB88-vdW and 0.27 (30%) in RPBE. These are too few for a pass.", "A lower arrangement may exist. A fragment that is no step's reactant has seldom had such a start.", "Of 161 random states and tops on covered faces, a search twice as long from another seed found one lower by over 0.1 eV for 29 (18%), by 1.12 eV at most, and only a higher one for 25. It found one for 1 of the 2 that had none.", "In 14 random cases with no spin in the narrower cells, VASP's r²SCAN+rVV10 gave the saddles' heights over their two ends within 0.008 eV of this program's on average (1.0% of their mean size), and 0.04 eV at worst."], "outcome": "The top is a saddle that was converged on DFT's forces, with a negative curvature along its mode. DFT relaxations from its two sides gave the structures before and after it. Those could stop at 0.05 eV/Å, so either may be a shelf and no true minimum.", "top_above_the_reactants_eV": {"covered": {"rev-vdW-DF2": 0.9, "r²SCAN+rVV10": 0.83, "optB88-vdW": 0.94, "RPBE": 1.18, "range": "0.35 eV, 36% of their mean size (0.11 eV without RPBE)"}, "clean": {"rev-vdW-DF2": 1.35, "r²SCAN+rVV10": 1.49, "optB88-vdW": 1.3, "RPBE": 1.38}}, "top_above_the_products_eV": {"covered": {"rev-vdW-DF2": 0.61, "r²SCAN+rVV10": 0.55, "optB88-vdW": 0.64, "RPBE": 0.82, "range": "0.27 eV, 41% of their mean size (0.09 eV without RPBE)"}, "clean": {"rev-vdW-DF2": 0.08, "r²SCAN+rVV10": 0.14, "optB88-vdW": 0.06, "RPBE": 0.09}}, "reaction_energy_eV": {"covered": {"rev-vdW-DF2": 0.29, "r²SCAN+rVV10": 0.28, "optB88-vdW": 0.3, "RPBE": 0.37, "range": "0.09 eV, 29% of their mean size (0.02 eV without RPBE)", "signs": "agree"}, "clean": {"rev-vdW-DF2": 1.27, "r²SCAN+rVV10": 1.35, "optB88-vdW": 1.24, "RPBE": 1.28}}, "rise_of_the_top_from_the_clean_face_eV": {"rev-vdW-DF2": 0.08, "r²SCAN+rVV10": -0.09, "optB88-vdW": 0.13, "RPBE": 0.36, "range": "0.45 eV, 273% of their mean size (0.22 eV without RPBE)", "signs": "differ"}, "rates": {"about": "By transition-state theory, at kT/h over the highest in free energy of the top and the two sides, with no tunnelling, diffusion or count of equivalent paths. Where two fragments meet, a constant is per site, and is to be multiplied by both coverages. The adsorbate's atoms vibrate harmonically on a rigid slab, with imaginary modes and those under 50 cm⁻¹ raised to that, which understates the entropy of what is loosely bound. They leave out the layer's own vibrations and the entropy of its arrangements.", "°C": [200, 300, 400], "forward": {"rev-vdW-DF2_zero_point_change_to_the_top_eV": -0.02, "rev-vdW-DF2_prefactor_over_the_top_at_300_°C_per_s": "8.9e+11", "log10_rate_constant_per_s": {"rev-vdW-DF2": [2.6, 4.2, 5.4], "r²SCAN+rVV10": [3.4, 4.9, 5.9], "optB88-vdW": [2.2, 3.9, 5.1], "RPBE": [-0.4, 1.8, 3.3], "range": [3.8, 3.1, 2.6], "range_without_RPBE": [1.2, 1.0, 0.8]}}, "backward": {"rev-vdW-DF2_zero_point_change_to_the_top_eV": -0.02, "rev-vdW-DF2_prefactor_over_the_top_at_300_°C_per_s": "8.9e+11", "log10_rate_constant_per_s": {"rev-vdW-DF2": [5.6, 6.7, 7.5], "r²SCAN+rVV10": [6.3, 7.3, 8.0], "optB88-vdW": [5.4, 6.5, 7.3], "RPBE": [3.4, 4.9, 6.0], "range": [2.9, 2.4, 2.0], "range_without_RPBE": [0.9, 0.8, 0.7]}}}, "in_rev-vdW-DF2": {"apart": {"Ni(CO)*": "Ni to 4 Ni and 3 Si", "Ni*": "Ni to 4 Ni and 3 Si", "CO*": "C to 1 Ni"}, "along_the_path": {"before": {"eV_against_the_top_on_the_structures_mesh": -0.71, "parting_Ni1–C2_Å": 1.89, "bonded": "Ni to 3 Ni and 1 Si; C to 1 Ni"}, "top": {"eV_against_the_top_on_the_structures_mesh": 0.0, "parting_Ni1–C2_Å": 2.49, "bonded": "Ni to 3 Ni and 1 Si; C to 1 Ni"}, "after": {"eV_against_the_top_on_the_structures_mesh": -0.6, "parting_Ni1–C2_Å": 4.37, "bonded": "Ni to 4 Ni and 3 Si; C to 1 Ni"}}, "at_the_top": {"bonds_to_the_slab_Å": {"Ni1–Si(s)": [2.32], "Ni1–Ni(l)": [2.33, 2.33, 2.54], "C2–Ni(l)": [1.76]}, "own_bonds_Å": {"Ni1–O3": 2.13, "C2–O3": 1.18}, "bader_charge_e": -0.22, "bader_charges_e": {"Ni1": 0.11, "C2": 0.82, "O3": -1.15}, "work_function_eV": {"the_layer_alone": 4.96, "with_it": 4.84}, "wavenumbers_cm-1": "56i 74 143 179 194 253 361 425 1781", "structure_Å": "Ni1 0.00 0.00 1.74; C2 2.11 1.21 2.25; O3 1.41 0.81 3.11; Si(s) 1.00 0.58 -0.27; Ni(l) -0.95 -0.55 -0.54; Ni(l) 1.00 -1.69 0.48; Ni(l) -0.96 1.71 0.48; Ni(l) 2.86 1.65 0.72"}}, "notes": ["The equation's Ni* is a further atom on the whole layer, which is often bound more weakly than the layer's own, and its coverage isn't the layer's.", "The clean face's top is no saddle."], "run_times": ["a search for a fragment's layers with the learned potential PET-MAD (135 atoms): 3,081 s on 16 vCPUs (AMD EPYC).", "anneals by molecular dynamics, and relaxations with a learned potential, and not DFT (126 atoms): 50 s on one shared H100.", "relaxations with a learned potential, and not DFT (126 atoms): 1 s on one shared H100.", "rev-vdW-DF2 relaxation of a slab in our DFT code, 3 runs (126 atoms): 68 to 209 s each on 16 vCPUs (AMD EPYC).", "rev-vdW-DF2 single point on a slab in our DFT code, with a search for lower electronic states, 4 runs (126 to 129 atoms): 41 to 998 s each on 16 vCPUs (AMD EPYC, Intel Xeon).", "a search for a fragment's poses with the learned potential PET-MAD (129 atoms): 1,084 s on 16 vCPUs (Intel Xeon).", "a search for a step's saddles with the learned potential PET-MAD (129 atoms): 1,510 s on 16 vCPUs (AMD EPYC).", "rev-vdW-DF2 search for a saddle and its ends in our DFT code, with the learned potential PET-MAD choosing the steps (129 atoms): 855 s on 16 vCPUs (AMD EPYC).", "r²SCAN+rVV10 single point on a slab in our DFT code, with a search for lower electronic states, 2 runs (126 to 129 atoms): 452 to 486 s each on 16 vCPUs (Intel Xeon).", "optB88-vdW single point on a slab in our DFT code, with a search for lower electronic states, 2 runs (126 to 129 atoms): 76 to 110 s each on 16 vCPUs (AMD EPYC, Intel Xeon).", "RPBE single point on a slab in our DFT code, with a search for lower electronic states, 2 runs (126 to 129 atoms): 60 to 112 s each on 16 vCPUs (AMD EPYC, Intel Xeon).", "r²SCAN+rVV10 single point on a slab in our DFT code, with a search for lower electronic states, 2 runs (126 to 129 atoms): 493 to 729 s each on 32 vCPUs (AMD EPYC, Intel Xeon).", "rev-vdW-DF2 force constants of an adsorbate by finite differences in our DFT code (129 atoms): 431 s on 16 vCPUs (AMD EPYC)."]}